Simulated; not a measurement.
{"formula": "BaPt2In", "space_group": "R-3m", "property": "relaxed structure and formation energy", "method": {"name": "r²SCAN", "program": "our DFT code", "known_error": "On alloys and other crystals with few anions or none in our tests, it missed measured formation enthalpies by 0.05 eV per atom and volumes by 1.5% on average. Its competing phases and elements may have used any of our builds. Put on one zero, their energies agreed within 0.13 meV per atom in nine of ten, but about one magnetic run in fifty ended in another state."}, "notes": ["A learned potential took the relaxation's first steps, and DFT finished it. No distortion of lower symmetry was looked for, except any that an order of spins or orbitals brings, so the crystal may be unstable against one.", "The values with spin–orbit coupling rest on a further run, with no atom moved. All the others leave it out. In our tests on six compounds, our DFT code and VASP differed by 0.01 eV per atom on average in the coupling's effect on the formation energy.", "The hull is built from a list of measured and predicted phases of these elements, in the same method. Most of those were relaxed by a learned potential and then loosely by DFT, which in a few left the potential's cell as it was.", "In our tests the cohesive energies of 22 transition metals missed by 0.4 eV per atom on average, and a compound carries its elements' errors in proportion.", "The states at the Fermi level are averaged over about 0.1 eV.", "The formation energy is relative to bcc Ba, fcc Pt and tetragonal In.", "Our list of phases has no other structure of this formula, so none was compared."], "structure": {"cell": {"a": 4.654, "c": 16.578}, "sites": [["Ba", "3a", 0, 0, 0], ["Pt", "6c", 0, 0, 0.1947], ["In", "3b", 0, 0, 0.5]], "relaxed_in": "r²SCAN", "before_relaxation": {"source": "a calculated one from the Alexandria database", "space_group": "R-3m", "cell": {"a": 4.69, "c": 16.673}, "sites": [["Ba", "3a", 0, 0, 0], ["Pt", "6c", 0, 0, 0.1962], ["In", "3b", 0, 0, 0.5]]}}, "values": {"formation_energy_eV_per_atom": -0.791, "energy_above_hull_meV_per_atom": 27, "cohesive_energy_eV_per_atom": 4.74, "band_gap_eV": 0.0, "states_at_fermi_level_per_eV_per_atom": 0.37, "unenhanced_sommerfeld_coefficient_mJ_per_K2_per_mol_of_atoms": 0.88, "density_g_per_cm3": 10.29, "volume_Å3_per_atom": 25.91, "magnetic_order": "none", "formation_energy_with_spin_orbit_eV_per_atom": -0.749, "band_gap_with_spin_orbit_eV": 0.0, "states_at_fermi_level_with_spin_orbit_per_eV_per_atom": 0.41, "dimensions_of_bonding": 3, "is_polar": false, "nearest_neighbours_Å": {"Pt–In": 2.73, "Ba–Pt": 3.23}, "neighbours": {"Ba": "8 Pt (2 at 3.23 and 6 at 3.54 Å) and 6 In at 3.85 Å", "Pt": "3 In at 2.73 Å, 3 Pt at 2.84 Å and 4 Ba (1 at 3.23 and 3 at 3.54 Å)", "In": "6 Pt at 2.73 Å and 6 Ba at 3.85 Å [icosahedron]"}, "lowest_mixture_of_other_formulas": [{"formula": "Ba4Pt9In13", "space_group": "P-6m2", "share_of_atoms": 0.5, "formation_energy_eV_per_atom": -0.765, "structure_is_by_analogy": true}, {"formula": "BaPt2", "space_group": "Fd-3m", "share_of_atoms": 0.404, "formation_energy_eV_per_atom": -0.863, "structure_is_from": "the Materials Project"}, {"formula": "Ba2Pt3", "space_group": "Cmce", "share_of_atoms": 0.096, "formation_energy_eV_per_atom": -0.903, "structure_is_from": "OQMD"}], "energy_above_that_mixture_meV_per_atom": 27}, "notes_on_the_results": {"notes": ["The relaxed crystal is itself among the listed phases, one from Alexandria.", "No lower state came from starting with parallel spins."]}, "run_times": {"relaxation_and_ground_state": ["The learned potential PET-MAD, first guess at the structure, which DFT may not use (4 atoms): 10 s on 4 vCPUs (AMD EPYC).", "Our DFT code, r²SCAN single point, 4 runs (4 atoms): from 6 s (108 k-points, spin-polarised) to 9 s (320 k-points, spin-polarised, light settings) on 4 vCPUs (AMD EPYC), summing to 29 s.", "Our DFT code, r²SCAN relaxation (4 atoms, 432 k-points, 6 steps): 11 s on 4 vCPUs (AMD EPYC).", "Our DFT code, r²SCAN relaxation (4 atoms, 1,960 k-points, 6 steps): 15 s on 16 vCPUs (AMD EPYC).", "Our DFT code, r²SCAN single point with band energies (4 atoms, 500 k-points, bands at 208 k-points): 14 s on 4 vCPUs (AMD EPYC).", "Our DFT code, r²SCAN single point with density of states (4 atoms, 1,600 k-points): 21 s on 4 vCPUs (AMD EPYC).", "Our DFT code, r²SCAN+SOC single point with density of states (4 atoms, 1,600 k-points): 17 s on 16 vCPUs (AMD EPYC).", "Together these used 14 vCPU-minutes."]}}